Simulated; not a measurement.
{"formula": "YAgSn2Se4", "space_group": "P2/m", "property": "phonon spectrum", "method": {"name": "harmonic phonons by finite displacements in r²SCAN+rVV10", "program": "Our DFT code for the forces and phonopy 4.13 for the dynamical matrices, with our own scripts for the force constants, their interpolation and the sums", "known_error": "In our tests of r²SCAN, 11 of 136 crystals with a measured structure had an imaginary mode, and in 7 crystals whose lowest mode was at 20i to 73i cm⁻¹, VASP's lay within 9 cm⁻¹ of it. Those tests had phonopy's usual interpolation, and not this one, which hasn't been tested against measurement. It's least sure for the softest sound waves, which it can make too stiff or too soft, above all in layers, chains or molecules."}, "notes": ["The force constants are from frozen waves at 8 distinct wavevectors, on a superlattice that is at least 8 Å across.", "The LO–TO splitting is from Born charges and ε∞ found by perturbation theory in our DFT code with r²SCAN.", "The optical frequencies at Γ are without the shift of the longitudinal modes.", "The zone's boundary is listed only where a wave doubles the cell.", "A negative frequency is an imaginary one.", "Wavevectors q are in the reciprocal axes of the conventional cell.", "The values leave out spin–orbit coupling.", "The remaining notes are on the crystal's structure and ground state.", "r²SCAN+rVV10 puts Cu's and Ag's filled d levels too high, so such a compound's gap is typically 0.6 to 1.1 eV too narrow, and can close."], "caution": "Some of these results are doubtful; see the notes after them.", "structure": {"cell": {"a": 7.089, "b": 4.146, "c": 7.337, "beta": 109.34}, "sites": [["Ag", "1a", 0, 0, 0], ["Y", "1e", 0.5, 0.5, 0], ["Sn", "1f", 0, 0.5, 0.5], ["Sn", "1g", 0.5, 0, 0.5], ["Se", "2m", 0.259, 0, 0.7625], ["Se", "2n", 0.2474, 0.5, 0.2353]], "relaxed_in": "r²SCAN+rVV10", "starting_structure": "a calculated one from the Alexandria database"}, "values": {"has_imaginary_modes": true, "most_imaginary_frequency_cm-1": -12, "most_imaginary_at": "Γ", "highest_frequency_cm-1": 206, "optical_frequencies_at_gamma_cm-1": [-12, 32, 34, 43, 58, 63, 72, 76, 83, 94, 102, 106, 119, 127, 134, 136, 138, 143, 155, 173, 180], "highest_longitudinal_frequency_at_gamma_cm-1": 201, "frequencies_at_zone_boundary_cm-1": {"q = (1/2, 1/2, 1/2)": [16, 24, 36, 42, 49, 56, 61, 67, 72, 78, 96, 98, 100, 104, 107, 115, 131, 132, 134, 137, 143, 158, 171, 175], "q = (1/2, 0, 1/2)": [21, 25, 26, 34, 38, 57, 57, 60, 68, 68, 77, 88, 100, 100, 102, 111, 115, 137, 138, 141, 152, 165, 174, 174], "q = (0, 0, 1/2)": [22, 37, 39, 42, 43, 46, 50, 59, 68, 70, 78, 89, 104, 108, 114, 120, 120, 121, 126, 136, 154, 164, 187, 206], "q = (1/2, 1/2, 0)": [22, 37, 42, 44, 46, 57, 59, 60, 76, 77, 103, 104, 106, 109, 111, 119, 121, 123, 133, 134, 156, 156, 166, 178], "q = (0, 1/2, 0)": [32, 34, 41, 49, 50, 59, 65, 77, 77, 83, 94, 98, 98, 110, 112, 112, 114, 136, 137, 137, 143, 149, 166, 170], "q = (1/2, 0, 0)": [34, 35, 40, 42, 45, 52, 55, 67, 73, 79, 80, 86, 96, 112, 112, 116, 119, 120, 128, 136, 154, 167, 174, 201], "q = (0, 1/2, 1/2)": [37, 38, 39, 42, 54, 61, 63, 69, 76, 83, 90, 98, 110, 112, 113, 114, 121, 121, 131, 135, 153, 153, 171, 178]}, "dispersion_cm-1": {"(ζ, 0, 0)": {"ζ = 0": [0, 0, 0, 23, 32, 38, 45, 58, 63, 73, 83, 90, 102, 106, 111, 119, 134, 136, 137, 138, 143, 172, 173, 195], "ζ = 1/8*": [14, 15, 21, 30, 35, 40, 48, 58, 62, 74, 79, 88, 105, 107, 111, 120, 130, 133, 135, 139, 146, 168, 175, 196], "ζ = 1/4*": [25, 25, 34, 42, 43, 49, 55, 57, 60, 72, 76, 84, 109, 109, 111, 119, 126, 127, 131, 139, 150, 165, 176, 199], "ζ = 3/8*": [31, 32, 40, 45, 45, 51, 57, 64, 70, 72, 77, 83, 104, 112, 113, 116, 122, 123, 127, 137, 153, 166, 175, 200], "ζ = 1/2": [34, 35, 40, 42, 45, 52, 55, 67, 73, 79, 80, 86, 96, 112, 112, 116, 119, 120, 128, 136, 154, 167, 174, 201]}, "(0, ζ, 0)": {"ζ = 0": [-12, 0, 0, 0, 34, 34, 43, 62, 72, 75, 76, 94, 102, 104, 106, 119, 127, 134, 136, 138, 155, 173, 180, 193], "ζ = 1/8*": [9, 19, 28, 37, 38, 45, 52, 66, 72, 76, 80, 95, 102, 106, 107, 118, 123, 131, 135, 137, 151, 168, 174, 193], "ζ = 1/4*": [21, 32, 40, 45, 49, 52, 72, 76, 78, 78, 96, 100, 101, 110, 112, 112, 119, 124, 130, 136, 146, 157, 161, 190], "ζ = 3/8*": [29, 32, 43, 50, 52, 55, 70, 76, 78, 92, 92, 97, 102, 106, 111, 117, 117, 127, 132, 140, 143, 150, 153, 182], "ζ = 1/2": [32, 34, 41, 49, 50, 59, 65, 77, 77, 83, 94, 98, 98, 110, 112, 112, 114, 136, 137, 137, 143, 149, 166, 170]}, "(0, 0, ζ)": {"ζ = 0": [-11, 0, 0, 0, 32, 39, 48, 58, 63, 73, 80, 83, 100, 102, 106, 125, 134, 136, 138, 143, 154, 168, 173, 201], "ζ = 1/8*": [5, 15, 20, 23, 35, 40, 51, 59, 62, 71, 77, 80, 102, 105, 106, 123, 133, 134, 138, 146, 153, 162, 179, 201], "ζ = 1/4*": [15, 26, 36, 40, 42, 46, 57, 59, 61, 64, 68, 79, 104, 110, 110, 119, 127, 127, 138, 147, 150, 159, 183, 203], "ζ = 3/8*": [20, 33, 40, 46, 46, 46, 51, 60, 62, 68, 77, 79, 105, 113, 113, 117, 122, 123, 130, 140, 153, 162, 186, 205], "ζ = 1/2": [22, 37, 39, 42, 43, 46, 50, 59, 68, 70, 78, 89, 104, 108, 114, 120, 120, 121, 126, 136, 154, 164, 187, 206]}}, "density_of_states": {"bin_width_cm-1": 20, "percent_of_modes": [1, 10, 15, 14, 12, 17, 14, 9, 6, 3, 0], "percent_imaginary": "<0.1"}, "mean_frequency_cm-1": null, "zero_point_energy_meV_per_atom": null, "vibrational_entropy_J_per_K_mol_atoms": null, "isochoric_heat_capacity_J_per_K_mol_atoms": null}, "ground_state": {"method": "r²SCAN+rVV10", "program": "our DFT code", "energy_above_hull_meV_per_atom": 87, "magnetic_order": "none"}, "notes_on_the_results": {"notes": ["For the interpolation, each force constant, apart from the dipoles' part, which is summed by Ewald's method, is shared among its pair's periodic images, with weights that fall as the seventh power of their distance, and the shares are then adjusted to meet Born and Huang's conditions of rotational invariance and zero stress. That leaves the modes at the superlattice's own wavevectors as they were calculated.", "There are imaginary modes at 1 of the 8 wavevectors that were calculated. The lowest calculated mode is 12i cm⁻¹ at Γ. It has 61% of its kinetic energy on Sn, 19% on Se and 11% on Ag. Sn moves furthest. So the crystal would probably distort at 0 K, unless zero-point motion prevents it. Heat can make such a structure stable, which harmonic phonons can't show.", "The sums over the modes don't count as values, since they need every mode to be real. With every imaginary mode taken as a real one of the same size, the sums over the zone give a mean frequency of 97 cm⁻¹, a zero-point energy of 18.0 meV per atom, and at 298 K an entropy of 47.3 and a heat capacity of 24.4 J/(K·mol of atoms).", "The dispersion's lines are in the reciprocal axes of the conventional cell, and run from Γ up to the wave that doubles the primitive cell. A point with * is interpolated, which is least sure for the lowest branches, and can make a real mode imaginary, or an imaginary one real. At ζ = 0 the longitudinal modes have their shift for that direction. On a superlattice under 10 Å across, a low mode with * can be off by half or more, as one was in our test of HfVGe."]}, "run_times": {"this_property": ["Our DFT code, r²SCAN+rVV10 single point, 78 runs: from 11 s (8 atoms, 256 k-points) to 74 s (16 atoms, 128 k-points) on 16 vCPUs, summing to 46 min.", "Our DFT code, r²SCAN DFPT permittivity and Born charges with their ground state (8 atoms, 200 k-points, further k-points of its own for the field's response): 1.9 min on 16 vCPUs (Intel Xeon).", "phonopy, phonon spectrum and thermal properties from given force constants (8 atoms): 2 s on 4 vCPUs (AMD EPYC).", "phonopy, phonon spectrum and thermal properties from given force constants (8 atoms): 10 s on 1 vCPU (Intel Xeon).", "phonopy, phonon density of states from given force constants (8 atoms): 3 s on 1 vCPU (Intel Xeon).", "phonopy, phonon dispersion from given force constants (8 atoms): 1 s on 1 vCPU (Intel Xeon).", "Together these used 13 vCPU-hours."]}}